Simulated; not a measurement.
{"formula": "La3(TeO6)(BO3)", "space_group": "P6_3", "property": "electric field gradients and quadrupole couplings", "method": {"name": "r²SCAN", "program": "dft", "known_error": "In our tests on 74 crystals, 83 quadrupole couplings of various elements lay typically 10% from the measured ones, and within 25% four times in five, though small ones can be far off."}, "notes": ["The gradients are for atoms at rest. Vzz is the tensor's principal value of largest size. A coupling is the size of eQVzz/h, for the isotope's tabulated quadrupole moment Q (Stone, IAEA, INDC(NDS)-0833, 2021). A site's number counts its element's sites in the structure's order.", "Spin–orbit coupling is left out, which can move the gradients at and beside Te. In our tests it moved some heavy elements' by next to nothing, and Bi's in Bi₂Se₃ by over half.", "The remaining notes are on the crystal's structure and ground state.", "The gap in r²SCAN is typically 20 to 30% too narrow, by our tests."], "caution": "Some of these results are doubtful; see the notes after them.", "structure": {"cell": {"a": 8.929, "c": 5.685}, "sites": [["La", "6c", 0.0729, 0.3523, 0], ["B", "2a", 0, 0, 0.334], ["Te", "2b", "1/3", "2/3", 0.4588], ["O", "6c", 0.0393, 0.1697, 0.3414], ["O", "6c", 0.1365, 0.605, 0.25], ["O", "6c", 0.2236, 0.7579, 0.6541]], "relaxed_in": "r²SCAN", "starting_structure": "a guess, made by putting other elements into another crystal's structure, and relaxing or resizing it with learned potentials"}, "values": {"sites": {"La": {"Vzz_1e21_V_per_m2": -12.1, "asymmetry": 0.31, "isotope": "139La", "quadrupole_coupling_size_MHz": 60.4, "highest_NQR_line_MHz": 12.8}, "B": {"Vzz_1e21_V_per_m2": 2.67, "asymmetry": 0.0, "Vzz_axis": "along c", "isotope": "11B", "quadrupole_coupling_size_MHz": 2.62, "highest_NQR_line_MHz": 1.31}, "Te": {"Vzz_1e21_V_per_m2": -1.59, "asymmetry": 0.0}, "O1": {"Vzz_1e21_V_per_m2": -3.99, "asymmetry": 0.99, "isotope": "17O", "quadrupole_coupling_size_MHz": 2.47, "highest_NQR_line_MHz": 0.654}, "O2": {"Vzz_1e21_V_per_m2": 9.49, "asymmetry": 0.21, "isotope": "17O", "quadrupole_coupling_size_MHz": 5.88, "highest_NQR_line_MHz": 1.75}, "O3": {"Vzz_1e21_V_per_m2": 10.6, "asymmetry": 0.11, "isotope": "17O", "quadrupole_coupling_size_MHz": 6.54, "highest_NQR_line_MHz": 1.96}}}, "ground_state": {"method": "r²SCAN", "program": "dft", "energy_above_hull_meV_per_atom": 0, "magnetic_order": "none"}, "notes_on_the_results": {"notes": ["By Löwdin's projections, B's p orbital along the axis of Vzz holds 0.55 electrons, and the two across it 0.65 each on average. These counts move charge from anions to cations, so they compare only between sites with like neighbours, and to about 0.03 electron. In our tests an imbalance of under 0.2 electron followed the gradient poorly.", "Where the asymmetry is near 1, Vzz's sign and axis say little."]}, "run_times": {"this_property": ["r²SCAN single point with electric field gradients (28 atoms, 175 k-points): 16 s on 16 vCPUs (AMD EPYC).", "r²SCAN single point (28 atoms, 175 k-points): 20 s on 16 vCPUs (AMD EPYC).", "Together these used 9.6 vCPU-minutes."]}}